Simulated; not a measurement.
{"formula": "CsRu(SO4)2", "space_group": "R-3", "property": "electric field gradients and quadrupole couplings", "method": {"name": "r²SCAN", "program": "dft", "known_error": "In our tests on 74 crystals, none a known magnet or with a U, 83 quadrupole couplings lay typically 10% from the measured ones, but small ones can be far off, and in four salts with nearly degenerate d orbitals Fe's Mössbauer splittings were mostly 1.6 to 3 times too large."}, "notes": ["The gradients are for atoms at rest. Vzz is the tensor's principal value of largest size. A coupling is the size of eQVzz/h, for the isotope's tabulated quadrupole moment Q (Stone, IAEA, INDC(NDS)-0833, 2021). A site's number counts its element's sites in the structure's order.", "The gradients are those of the magnetic state, whose order, uneven filling of the orbitals or slight distortion can give a site a gradient or an asymmetry that the structure's symmetry forbids. Where it makes a site's atoms differ, the largest is given. An NQR line leaves out the hyperfine field of that order, which would split it.", "The remaining notes are on the crystal's structure and ground state.", "r²SCAN can choose the wrong magnetic order, or give one to a crystal that really has none."], "caution": "The crystal's structure or ground state is in some doubt; see the notes after the results.", "values": {"sites": {"Cs": {"Vzz_1e21_V_per_m2": 4.57, "asymmetry": 0.0, "isotope": "133Cs", "quadrupole_coupling_size_MHz": 0.379, "highest_NQR_line_MHz": 0.081}, "Ru": {"Vzz_1e21_V_per_m2": 17.6, "asymmetry": 0.0, "isotope": "101Ru", "quadrupole_coupling_size_MHz": 196, "highest_NQR_line_MHz": 58.9}, "S": {"Vzz_1e21_V_per_m2": -2.81, "asymmetry": 0.0, "isotope": "33S", "quadrupole_coupling_size_MHz": 4.72, "highest_NQR_line_MHz": 2.36}, "O1": {"Vzz_1e21_V_per_m2": 12.8, "asymmetry": 0.0, "Vzz_axis": "along c (towards a neighbouring S)", "isotope": "17O", "quadrupole_coupling_size_MHz": 7.95, "highest_NQR_line_MHz": 2.38}, "O2": {"Vzz_1e21_V_per_m2": 14.8, "asymmetry": 0.32, "Vzz_axis": "towards a neighbouring S", "isotope": "17O", "quadrupole_coupling_size_MHz": 9.16, "highest_NQR_line_MHz": 2.69}}}, "structure": {"cell": {"a": 4.823, "c": 26.858}, "sites": [["Cs", "3a", 0, 0, 0], ["Ru", "3b", 0, 0, 0.5], ["S", "6c", 0, 0, 0.2298], ["O", "6c", 0, 0, 0.284], ["O", "18f", 0.0192, 0.3019, 0.2117]], "relaxed_in": "r²SCAN", "starting_structure": "a calculated one, made by putting other elements into a structure from the Materials Project or the Crystallography Open Database and relaxing it with the learned potential PET-OMat"}, "ground_state": {"method": "r²SCAN", "program": "dft", "energy_above_hull_meV_per_atom": 0, "magnetic_order": "antiferromagnetic", "kind_of_order_is_decided_in_this_method": false}, "notes_on_the_results": {"notes": ["By Löwdin's projections, O1's p orbital along the axis of Vzz holds 1.44 electrons, and the two across it 1.75 each on average; O2's p orbital along the axis of Vzz holds 1.42 electrons, and the two across it 1.77 each on average. These counts move charge from anions to cations, so they compare only between sites with like neighbours, and to about 0.03 electron. In our tests such counts followed large changes of a gradient, but not always those of about 10%.", "The remaining notes are on the crystal's structure and ground state.", "The magnetic order is undecided, since the lowest states are too close to rank with confidence.", "The gap depends on the order: in r²SCAN and on the same k-points, another state, with a net moment of 1.0 μB per formula unit, has a gap that is 0.13 eV narrower.", "Without a U, the gap in r²SCAN of a compound with moments on an open d shell can be several times too narrow.", "The ground state leaves out spin–orbit coupling, which is strong on Ru, and can change or remove the moments, and with them the order and any gap."]}, "run_times": {"this_property": ["r²SCAN single point with electric field gradients (24 atoms, 128 k-points, spin-polarised): 43 s on 16 vCPUs (Intel Xeon).", "r²SCAN single point (24 atoms, 128 k-points, spin-polarised): 46 s on 16 vCPUs (Intel Xeon).", "Together these used 24 vCPU-minutes."]}}